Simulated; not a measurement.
{"formula": "ScGa7N8", "space_group": "Cm", "property": "quasiparticle band gap", "method": {"name": "G₀W₀ from r²SCAN, without phonons or spin–orbit coupling, but for the values that name the coupling", "program": "dft", "known_error": "In our tests on 44 semiconductors without heavy atoms, none an oxide, G₀W₀ from r²SCAN missed the measured band gap by 0.15 eV on average, and was more often too wide."}, "notes": ["Whether the gap is direct is left open, since the calculated cell is nearly 4 copies of a smaller one, whose bands it folds together.", "For the gap with spin–orbit coupling, each band edge is moved as the coupling moves it in r²SCAN.", "Excitons absorb light below this gap: by some tens of meV in a covalent semiconductor, by up to several tenths of an eV in an oxide, and by 1 to 4 eV where molecular ions or separate groups, such as NO₂⁻ or VO₄³⁻, hold them.", "The DFT code gives the quasiparticle levels, and our own scripts extrapolate them in plane waves and k-points and interpolate them onto a denser mesh of k-points."], "values": {"band_gap_eV": 3.57, "gap_type": null, "least_direct_gap_eV": null, "numerical_error_eV": 0.06, "quasiparticle_weight_at_valence_top": 0.78, "quasiparticle_weight_at_conduction_bottom": 0.82, "gap_between_the_same_states_in_r²SCAN_eV": 2.57, "gap_between_the_same_states_with_bare_exchange_eV": 10.0, "band_gap_with_spin_orbit_eV": 3.57}, "structure": {"cell": {"a": 10.434, "b": 6.445, "c": 7.64, "beta": 133}, "sites": [["Sc", "2a", 0, 0, 0], ["Ga", "2a", 0.0884, 0, 0.6671], ["Ga", "2a", 0.504, 0, 0.0043], ["Ga", "2a", 0.5812, 0, 0.6645], ["Ga", "4b", 0.2518, 0.2526, 0.5012], ["Ga", "4b", 0.338, 0.248, 0.1709], ["N", "2a", 0.1984, 0, 0.9997], ["N", "2a", 0.2771, 0, 0.6679], ["N", "2a", 0.6937, 0, 0.0023], ["N", "2a", 0.7623, 0, 0.6538], ["N", "4b", 0.027, 0.2599, 0.1763], ["N", "4b", 0.4406, 0.2518, 0.5021]], "relaxed_in": "r²SCAN", "starting_structure": "an ordered model of a disordered alloy, made by putting other elements into a structure from the Materials Project or the Crystallography Open Database and relaxing it with the learned potential PET-OMat"}, "ground_state": {"method": "r²SCAN", "program": "dft", "energy_above_hull_meV_per_atom": 71, "band_gap_eV": 2.57, "magnetic_order": "none"}, "notes_on_the_results": {"notes": ["On 32 k-points, with the screening and the empty bands cut off at 100 eV, G₀W₀'s gap is an unconverged 3.41 eV. Extrapolating the mesh, from 16 and 32 points, changes that by +0.01 eV. Extrapolating the basis, by runs with harder PAW files and cutoffs of up to 260 eV on a coarser mesh, and by a remainder that is fitted to higher cutoffs in small cells, changes it by +0.15 eV. The numerical error is about ±0.06 eV, mostly from the basis.", "Spin–orbit coupling changes r²SCAN's gap by under 0.02 eV."]}, "run_times": {"this_property": ["G₀W₀@r²SCAN quasiparticle energies with their ground state, 4 runs (16 atoms): from 8 s (4 k-points, 498 bands, 100 eV screening cutoff) to 27 s (4 k-points, 1,003 bands, 165 eV screening cutoff) on 4 vCPUs (AMD EPYC), summing to 79 s.", "G₀W₀@r²SCAN quasiparticle energies with their ground state, 2 runs (16 atoms): 23 s (32 k-points, 498 bands, 100 eV screening cutoff) and 51 s (4 k-points, 1,887 bands, 260 eV screening cutoff) on 16 vCPUs.", "r²SCAN single point with band energies (16 atoms, 45 k-points, bands at 10 k-points): 17 s on 4 vCPUs (Intel Xeon Platinum 8488C).", "r²SCAN+SOC single point with band energies (16 atoms, 45 k-points, with a search for the band edges over many further k-points): 28 s on 16 vCPUs (AMD EPYC).", "Together these used 34 vCPU-minutes."]}}